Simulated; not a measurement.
{"material": "monolayer BiOCl on RhTe₂", "family": "contacts to monolayer semiconductors", "design": {"channel": "BiOCl", "contact": "RhTe2", "face": null}, "system": "monolayer BiOCl on RhTe₂", "channel": "BiOCl", "contact": "RhTe₂", "contact_structure": "1T", "contact_face": "(0001)", "method": "One unstrained sheet on a slab of the contact, relaxed in r²SCAN+rVV10 by our DFT code, with 0.1 eV of Gaussian smearing, from a structure that the learned potential PET-MAD had chosen and relaxed. The Fermi level and the electrostatic potential are from r²SCAN+rVV10 single points in our DFT code. The work of separation is from r²SCAN+rVV10 single points on the whole and its two parts, in our DFT code. The free sheet's HSE06 band edges, from our DFT code, with spin–orbit shifts from HSE06 runs with and without the coupling in our DFT code, are placed by the electrostatic potential at the sheet's innermost atoms. The values are the cells' weighted mean. The check against measurements used spin–orbit shifts from r²SCAN+rVV10 in VASP, and wasn't repeated with the shifts that are used here.", "check_against_measurements": {"summary": "Against published spectra of 18 monolayers on clean conductors (such as those of Bruix et al.), hole barriers were 0.20 eV off (root mean square, and 0.64 at worst), and the change from one channel to another 0.13 eV off, while three monolayer transistors' electron barriers (Xing et al. and Liu et al.) were 0.16 to 0.63 eV under the calculated ones. The change from one contact to another is much less sure: in those spectra it was 0.23 eV off, no better than predicting no change (0.20), and in devices, mostly of thicker flakes that were calculated as one sheet, it was 0.34 eV off against 0.42, a gain that rests on one laboratory's series, with only 5 of 14 large calculated changes measured at half their size or more. One more measured contact gave no result, as its relaxation didn't settle. A later comparison, with one spectrum each of MoSSe, WSSe, PtTe₂, phosphorene, arsenene and PbI₂ (such as that of Sakano et al.), was worse: their hole barriers were 0.38 eV off (0.73 for phosphorene), and a change of channel 0.41 eV, against 0.73 for predicting none. Beyond those, only the dichalcogenides of Mo and W, PtSe₂, InSe and GaSe were compared. The other properties, the metallic compounds and most of the other contacts weren't.", "properties": {"electron barrier": {"bar": "missed, with an error of 0.23 eV in a change of contact in spectra, against 0.20 for predicting no change, though it met the bar in devices and, over all the spectra, for a change of channel", "least_change_taken_as_resolved": "0.45 eV"}, "hole barrier": {"bar": "missed, with an error of 0.23 eV in a change of contact in spectra, against 0.20 for predicting no change, though it met the bar in devices and, over all the spectra, for a change of channel", "least_change_taken_as_resolved": "0.45 eV"}}, "failed": {"a barrier's change between two contacts, against spectra": "an error in a change of 0.23 eV, against a bar of 0.40 and 0.20 for predicting no change, though it beat that against devices"}}, "limits": "This is an ideal, clean and static contact to an undoped sheet, unlike a metal that is evaporated straight onto one. The free sheet's edges are moved rigidly, which leaves out the contact's screening of the gap and the mixing of their states. Barriers read from transistors can be far lower. Only pure Fe, Co and Ni have spin, and no charge density wave is looked for, though a contact's free top layer can relax into one. The sheet can shift one thin slab's work function by up to about 0.3 eV.", "definitions": "The electron barrier is the sheet's conduction edge less the Fermi level, and the hole barrier the Fermi level less its valence edge. The spacing is between the two facing planes of atoms. The work of separation parts the two without letting either relax.", "free_sheet": {"structure": "matlockite type", "lattice_A": [3.851, 3.851], "ionisation_energy_eV": 8.152, "electron_affinity_eV": 4.731}, "values": {"electron_barrier_eV": 0.339, "hole_barrier_eV": 3.083, "work_function_of_slab_underside_eV": 5.174, "vacuum_level_change_on_adding_sheet_eV": -0.076, "rigid_work_of_separation_J_per_m2": 0.231, "spacing_between_outer_planes_A": 3.346}, "cells": [{"contact_thickness": "2 layers", "contact_strains": [-0.0074, -0.0176], "area_A2": 103.84, "weight": 0.471, "values": {"electron_barrier_eV": 0.384, "hole_barrier_eV": 3.038, "work_function_of_slab_underside_eV": 5.19, "vacuum_level_change_on_adding_sheet_eV": -0.046, "rigid_work_of_separation_J_per_m2": 0.23, "spacing_between_outer_planes_A": 3.376}, "largest_force_eV_per_A": 0.017, "structure_from_learned_potential": {"cell_A": [[3.851, 0.0, 0.0], [0.0, 26.96, 0.0], [0.0, 0.0, 31.035]], "symbols": ["Bi", "Cl", "Bi", "O", "O", "Cl", "Bi", "Cl", "Bi", "O", "O", "Cl", "Bi", "Cl", "Bi", "O", "O", "Cl", "Bi", "Cl", "Bi", "O", "O", "Cl", "Bi", "Cl", "Bi", "O", "O", "Cl", "Bi", "Cl", "Bi", "O", "O", "Cl", "Bi", "Cl", "Bi", "O", "O", "Cl", "Te", "Te", "Te", "Te", "Te", "Te", "Te", "Te", "Rh", "Rh", "Rh", "Rh", "Rh", "Rh", "Rh", "Rh", "Te", "Te", "Te", "Te", "Te", "Te", "Te", "Te", "Te", "Te", "Te", "Te", "Te", "Te", "Te", "Te", "Rh", "Rh", "Rh", "Rh", "Rh", "Rh", "Rh", "Rh", "Te", "Te", "Te", "Te", "Te", "Te", "Te", "Te"], "positions_A": [[2.582, 17.462, 22.632], [4.511, 19.382, 24.024], [4.503, 19.376, 20.09], [2.583, 19.38, 21.352], [4.511, 17.456, 21.361], [2.616, 17.47, 18.693], [2.583, 21.311, 22.616], [4.508, 23.224, 24.019], [4.514, 23.227, 20.078], [2.582, 23.228, 21.338], [4.507, 21.308, 21.343], [2.554, 21.317, 18.643], [2.584, 25.151, 22.615], [4.512, 27.07, 24.021], [4.502, 27.069, 20.079], [2.585, 27.07, 21.347], [4.51, 25.148, 21.345], [2.592, 25.167, 18.651], [2.584, 28.99, 22.617], [4.508, 30.917, 24.021], [4.514, 30.914, 20.082], [2.582, 30.914, 21.341], [4.51, 28.994, 21.345], [2.589, 28.968, 18.65], [2.583, 32.833, 22.62], [4.511, 34.762, 24.026], [4.503, 34.765, 20.094], [2.584, 34.764, 21.355], [4.507, 32.835, 21.346], [2.557, 32.827, 18.656], [2.583, 36.685, 22.635], [4.509, 38.622, 24.035], [4.505, 38.626, 20.123], [2.582, 38.626, 21.374], [4.511, 36.691, 21.364], [2.618, 36.679, 18.699], [2.582, 40.554, 22.65], [4.508, 42.485, 24.034], [4.506, 42.476, 20.121], [2.582, 42.481, 21.372], [4.505, 40.554, 21.373], [2.545, 40.556, 18.679], [1.914, 23.611, 15.476], [0.025, 20.23, 15.462], [1.91, 16.859, 15.349], [0.026, 13.532, 15.349], [1.911, 10.19, 15.338], [0.02, 6.842, 15.438], [1.918, 3.464, 15.464], [0.011, 0.057, 15.509], [-0.009, 22.477, 14.049], [1.948, 19.135, 14.002], [-0.014, 15.757, 13.911], [1.949, 12.415, 13.915], [-0.013, 9.03, 13.944], [1.942, 5.683, 14.022], [-0.006, 2.286, 14.066], [1.935, 25.865, 14.081], [1.918, 21.384, 12.605], [0.022, 18.033, 12.562], [1.913, 14.646, 12.494], [0.022, 11.265, 12.521], [1.915, 7.884, 12.548], [0.016, 4.518, 12.632], [1.922, 1.144, 12.654], [0.009, 24.739, 12.659], [1.926, 23.59, 9.851], [0.0, 20.22, 9.851], [1.926, 16.85, 9.851], [0.0, 13.48, 9.851], [1.926, 10.11, 9.851], [0.0, 6.74, 9.851], [1.926, 3.37, 9.851], [0.0, 0.0, 9.851], [0.0, 22.467, 8.446], [1.926, 19.097, 8.446], [0.0, 15.727, 8.446], [1.926, 12.357, 8.446], [0.0, 8.987, 8.446], [1.926, 5.617, 8.446], [0.0, 2.247, 8.446], [1.926, 25.837, 8.446], [1.926, 21.344, 7.0], [0.0, 17.974, 7.0], [1.926, 14.604, 7.0], [0.0, 11.234, 7.0], [1.926, 7.863, 7.0], [0.0, 4.493, 7.0], [1.926, 1.123, 7.0], [0.0, 24.714, 7.0]]}, "structure_after_dft": {"cell_A": [[3.851, 0.0, 0.0], [0.0, 26.96, 0.0], [0.0, 0.0, 31.035]], "symbols": ["Bi", "Cl", "Bi", "O", "O", "Cl", "Bi", "Cl", "Bi", "O", "O", "Cl", "Bi", "Cl", "Bi", "O", "O", "Cl", "Bi", "Cl", "Bi", "O", "O", "Cl", "Bi", "Cl", "Bi", "O", "O", "Cl", "Bi", "Cl", "Bi", "O", "O", "Cl", "Bi", "Cl", "Bi", "O", "O", "Cl", "Te", "Te", "Te", "Te", "Te", "Te", "Te", "Te", "Rh", "Rh", "Rh", "Rh", "Rh", "Rh", "Rh", "Rh", "Te", "Te", "Te", "Te", "Te", "Te", "Te", "Te", "Te", "Te", "Te", "Te", "Te", "Te", "Te", "Te", "Rh", "Rh", "Rh", "Rh", "Rh", "Rh", "Rh", "Rh", "Te", "Te", "Te", "Te", "Te", "Te", "Te", "Te"], "positions_A": [[2.582, 17.456, 22.646], [4.509, 19.376, 24.027], [4.505, 19.377, 20.11], [2.583, 19.378, 21.378], [4.512, 17.45, 21.381], [2.612, 17.468, 18.763], [2.582, 21.309, 22.637], [4.506, 23.222, 24.023], [4.513, 23.224, 20.097], [2.581, 23.224, 21.362], [4.506, 21.305, 21.37], [2.56, 21.31, 18.72], [2.582, 25.15, 22.629], [4.51, 27.068, 24.022], [4.503, 27.068, 20.09], [2.584, 27.068, 21.366], [4.509, 25.144, 21.365], [2.589, 25.163, 18.723], [2.582, 28.986, 22.631], [4.507, 30.915, 24.025], [4.513, 30.915, 20.101], [2.581, 30.914, 21.366], [4.509, 28.992, 21.366], [2.592, 28.97, 18.727], [2.582, 32.829, 22.642], [4.509, 34.763, 24.03], [4.506, 34.761, 20.116], [2.584, 34.762, 21.383], [4.506, 32.833, 21.375], [2.559, 32.827, 18.731], [2.583, 36.685, 22.65], [4.508, 38.624, 24.034], [4.509, 38.623, 20.13], [2.582, 38.623, 21.39], [4.512, 36.691, 21.386], [2.614, 36.677, 18.771], [2.582, 40.552, 22.657], [4.508, 42.48, 24.032], [4.51, 42.477, 20.127], [2.582, 42.479, 21.386], [4.505, 40.552, 21.388], [2.55, 40.552, 18.75], [1.903, 23.598, 15.422], [0.023, 20.214, 15.393], [1.896, 16.851, 15.291], [0.025, 13.524, 15.291], [1.899, 10.189, 15.275], [0.022, 6.843, 15.368], [1.908, 3.469, 15.41], [0.014, 0.056, 15.47], [-0.015, 22.476, 13.98], [1.941, 19.132, 13.925], [-0.021, 15.753, 13.848], [1.943, 12.413, 13.845], [-0.019, 9.027, 13.869], [1.939, 5.676, 13.946], [-0.01, 2.28, 14.009], [1.932, 25.867, 14.031], [1.908, 21.378, 12.556], [0.017, 18.016, 12.512], [1.901, 14.64, 12.446], [0.02, 11.26, 12.472], [1.904, 7.879, 12.496], [0.015, 4.504, 12.586], [1.913, 1.136, 12.622], [0.009, 24.737, 12.628], [1.926, 23.59, 9.844], [0.0, 20.22, 9.844], [1.926, 16.85, 9.844], [0.0, 13.48, 9.844], [1.926, 10.11, 9.844], [0.0, 6.74, 9.844], [1.926, 3.37, 9.844], [0.0, 0.0, 9.844], [0.0, 22.467, 8.458], [1.926, 19.097, 8.458], [0.0, 15.727, 8.458], [1.926, 12.357, 8.458], [0.0, 8.987, 8.458], [1.926, 5.617, 8.458], [0.0, 2.247, 8.458], [1.926, 25.837, 8.458], [1.926, 21.344, 7.013], [0.0, 17.974, 7.013], [1.926, 14.604, 7.013], [0.0, 11.234, 7.013], [1.926, 7.863, 7.013], [0.0, 4.493, 7.013], [1.926, 1.123, 7.013], [0.0, 24.714, 7.013]]}}, {"contact_thickness": "2 layers", "contact_strains": [0.0399, -0.0176], "area_A2": 163.17, "weight": 0.529, "values": {"electron_barrier_eV": 0.299, "hole_barrier_eV": 3.123, "work_function_of_slab_underside_eV": 5.159, "vacuum_level_change_on_adding_sheet_eV": -0.102, "rigid_work_of_separation_J_per_m2": 0.231, "spacing_between_outer_planes_A": 3.319}, "largest_force_eV_per_A": 0.04, "structure_from_learned_potential": {"cell_A": [[3.851, 11.554, 0.0], [-11.554, 7.703, 0.0], [0.0, 0.0, 30.644]], "symbols": ["Bi", "Cl", "Bi", "O", "O", "Cl", "Bi", "Cl", "Bi", "O", "O", "Cl", "Bi", "Cl", "Bi", "O", "O", "Cl", "Bi", "Cl", "Bi", "O", "O", "Cl", "Bi", "Cl", "Bi", "O", "O", "Cl", "Bi", "Cl", "Bi", "O", "O", "Cl", "Bi", "Cl", "Bi", "O", "O", "Cl", "Bi", "Cl", "Bi", "O", "O", "Cl", "Bi", "Cl", "Bi", "O", "O", "Cl", "Bi", "Cl", "Bi", "O", "O", "Cl", "Bi", "Cl", "Bi", "O", "O", "Cl", "Te", "Te", "Te", "Te", "Te", "Te", "Te", "Te", "Te", "Te", "Te", "Te", "Rh", "Rh", "Rh", "Rh", "Rh", "Rh", "Rh", "Rh", "Rh", "Rh", "Rh", "Rh", "Te", "Te", "Te", "Te", "Te", "Te", "Te", "Te", "Te", "Te", "Te", "Te", "Te", "Te", "Te", "Te", "Te", "Te", "Te", "Te", "Te", "Te", "Te", "Te", "Rh", "Rh", "Rh", "Rh", "Rh", "Rh", "Rh", "Rh", "Rh", "Rh", "Rh", "Rh", "Te", "Te", "Te", "Te", "Te", "Te", "Te", "Te", "Te", "Te", "Te", "Te"], "positions_A": [[-4.595, 17.143, 22.234], [-2.671, 19.065, 23.644], [-2.674, 19.07, 19.72], [-4.595, 19.071, 20.974], [-2.664, 17.137, 20.97], [-4.54, 17.191, 18.278], [-4.599, 20.998, 22.243], [-2.672, 22.932, 23.642], [-2.676, 22.922, 19.71], [-4.597, 22.926, 20.972], [-2.674, 21.0, 20.978], [-4.614, 21.029, 18.306], [-4.598, 24.849, 22.234], [-2.668, 26.776, 23.631], [-2.668, 26.771, 19.696], [-4.593, 26.772, 20.948], [-2.671, 24.856, 20.959], [-4.606, 24.846, 18.246], [-0.742, 13.285, 22.24], [1.182, 15.2, 23.642], [1.181, 15.206, 19.705], [-0.744, 15.205, 20.97], [1.18, 13.276, 20.964], [-0.747, 13.267, 18.262], [-0.744, 17.137, 22.242], [1.186, 19.065, 23.643], [1.18, 19.059, 19.714], [-0.745, 19.064, 20.983], [1.183, 17.133, 20.975], [-0.704, 17.126, 18.305], [-0.748, 20.991, 22.246], [1.181, 22.918, 23.637], [1.174, 22.913, 19.721], [-0.749, 22.921, 20.973], [1.176, 20.989, 20.973], [-0.785, 20.976, 18.312], [-0.748, 24.848, 22.239], [1.182, 26.761, 23.638], [1.184, 26.76, 19.707], [-0.74, 26.77, 20.957], [1.18, 24.84, 20.965], [-0.75, 24.854, 18.255], [3.107, 9.438, 22.226], [5.031, 11.356, 23.635], [5.027, 11.368, 19.703], [3.106, 11.361, 20.954], [5.039, 9.44, 20.955], [3.127, 9.45, 18.255], [3.107, 13.286, 22.237], [5.033, 15.217, 23.642], [5.028, 15.214, 19.701], [3.106, 15.21, 20.974], [5.032, 13.289, 20.971], [3.106, 13.297, 18.277], [3.107, 17.137, 22.24], [5.038, 19.074, 23.634], [5.031, 19.062, 19.698], [3.107, 19.061, 20.966], [5.032, 17.146, 20.964], [3.112, 17.101, 18.284], [3.108, 20.986, 22.237], [5.034, 22.906, 23.633], [5.024, 22.915, 19.697], [3.104, 22.911, 20.96], [5.03, 20.99, 20.955], [3.07, 20.944, 18.275], [-5.347, 16.287, 15.096], [-2.722, 13.497, 15.09], [-0.116, 10.636, 15.093], [2.379, 7.669, 15.153], [-6.583, 12.464, 15.136], [-3.968, 9.64, 15.005], [-1.46, 6.786, 15.11], [1.123, 3.82, 15.201], [-7.827, 8.591, 15.074], [-5.331, 5.786, 15.025], [-2.715, 2.926, 15.152], [-0.133, -0.038, 15.137], [-7.016, 14.702, 13.776], [-4.394, 11.92, 13.739], [-1.746, 9.032, 13.72], [0.735, 6.06, 13.814], [-8.261, 10.876, 13.807], [-5.636, 8.05, 13.69], [-3.097, 5.169, 13.767], [-0.524, 2.234, 13.815], [-9.515, 7.002, 13.767], [-3.149, 15.736, 13.733], [-0.507, 12.899, 13.762], [2.07, 9.922, 13.778], [-4.815, 14.153, 12.392], [-2.165, 11.311, 12.417], [0.433, 8.32, 12.422], [-8.667, 13.108, 12.429], [-6.065, 10.328, 12.405], [-3.409, 7.432, 12.391], [-0.912, 4.477, 12.447], [-9.911, 9.283, 12.451], [-7.32, 6.453, 12.382], [-4.765, 3.588, 12.416], [1.684, 12.201, 12.451], [-7.324, 16.975, 12.414], [-5.135, 16.369, 9.717], [-2.568, 13.48, 9.717], [0.0, 10.592, 9.717], [2.568, 7.703, 9.717], [-6.419, 12.517, 9.717], [-3.852, 9.629, 9.717], [-1.284, 6.74, 9.717], [1.284, 3.852, 9.717], [-7.703, 8.666, 9.717], [-5.135, 5.777, 9.717], [-2.568, 2.889, 9.717], [0.0, 0.0, 9.717], [-6.847, 14.764, 8.375], [-4.279, 11.875, 8.375], [-1.712, 8.987, 8.375], [0.856, 6.098, 8.375], [-8.131, 10.912, 8.375], [-5.563, 8.024, 8.375], [-2.996, 5.135, 8.375], [-0.428, 2.247, 8.375], [-9.415, 7.061, 8.375], [-2.996, 15.727, 8.375], [-0.428, 12.838, 8.375], [2.14, 9.95, 8.375], [-4.707, 14.122, 7.0], [-2.14, 11.234, 7.0], [0.428, 8.345, 7.0], [-8.559, 13.159, 7.0], [-5.991, 10.271, 7.0], [-3.424, 7.382, 7.0], [-0.856, 4.493, 7.0], [-9.843, 9.308, 7.0], [-7.275, 6.419, 7.0], [-4.707, 3.53, 7.0], [1.712, 12.196, 7.0], [-7.275, 17.011, 7.0]]}, "structure_after_dft": {"cell_A": [[3.851, 11.554, 0.0], [-11.554, 7.703, 0.0], [0.0, 0.0, 30.644]], "symbols": ["Bi", "Cl", "Bi", "O", "O", "Cl", "Bi", "Cl", "Bi", "O", "O", "Cl", "Bi", "Cl", "Bi", "O", "O", "Cl", "Bi", "Cl", "Bi", "O", "O", "Cl", "Bi", "Cl", "Bi", "O", "O", "Cl", "Bi", "Cl", "Bi", "O", "O", "Cl", "Bi", "Cl", "Bi", "O", "O", "Cl", "Bi", "Cl", "Bi", "O", "O", "Cl", "Bi", "Cl", "Bi", "O", "O", "Cl", "Bi", "Cl", "Bi", "O", "O", "Cl", "Bi", "Cl", "Bi", "O", "O", "Cl", "Te", "Te", "Te", "Te", "Te", "Te", "Te", "Te", "Te", "Te", "Te", "Te", "Rh", "Rh", "Rh", "Rh", "Rh", "Rh", "Rh", "Rh", "Rh", "Rh", "Rh", "Rh", "Te", "Te", "Te", "Te", "Te", "Te", "Te", "Te", "Te", "Te", "Te", "Te", "Te", "Te", "Te", "Te", "Te", "Te", "Te", "Te", "Te", "Te", "Te", "Te", "Rh", "Rh", "Rh", "Rh", "Rh", "Rh", "Rh", "Rh", "Rh", "Rh", "Rh", "Rh", "Te", "Te", "Te", "Te", "Te", "Te", "Te", "Te", "Te", "Te", "Te", "Te"], "positions_A": [[-4.599, 17.138, 22.249], [-2.674, 19.061, 23.639], [-2.675, 19.064, 19.731], [-4.597, 19.066, 20.989], [-2.667, 17.134, 20.989], [-4.554, 17.179, 18.352], [-4.6, 20.992, 22.252], [-2.672, 22.926, 23.638], [-2.677, 22.921, 19.72], [-4.598, 22.922, 20.989], [-2.677, 20.995, 20.993], [-4.614, 21.024, 18.372], [-4.602, 24.841, 22.249], [-2.671, 26.772, 23.631], [-2.672, 26.765, 19.714], [-4.595, 26.768, 20.972], [-2.674, 24.85, 20.98], [-4.607, 24.844, 18.33], [-0.742, 13.283, 22.249], [1.179, 15.198, 23.638], [1.184, 15.205, 19.714], [-0.746, 15.203, 20.986], [1.18, 13.273, 20.979], [-0.746, 13.274, 18.327], [-0.744, 17.134, 22.254], [1.182, 19.064, 23.639], [1.183, 19.058, 19.729], [-0.746, 19.061, 20.999], [1.184, 17.13, 20.992], [-0.709, 17.132, 18.378], [-0.748, 20.989, 22.254], [1.18, 22.917, 23.633], [1.178, 22.917, 19.722], [-0.748, 22.92, 20.985], [1.176, 20.99, 20.987], [-0.78, 20.978, 18.383], [-0.748, 24.841, 22.251], [1.179, 26.758, 23.634], [1.183, 26.762, 19.724], [-0.744, 26.767, 20.978], [1.179, 24.837, 20.98], [-0.754, 24.85, 18.329], [3.104, 9.434, 22.242], [5.028, 11.353, 23.634], [5.027, 11.363, 19.715], [3.103, 11.358, 20.973], [5.034, 9.436, 20.976], [3.116, 9.442, 18.325], [3.108, 13.285, 22.248], [5.031, 15.212, 23.639], [5.029, 15.213, 19.708], [3.104, 15.206, 20.989], [5.029, 13.283, 20.986], [3.106, 13.295, 18.339], [3.106, 17.132, 22.251], [5.034, 19.071, 23.633], [5.033, 19.059, 19.711], [3.106, 19.058, 20.986], [5.031, 17.142, 20.984], [3.116, 17.105, 18.357], [3.107, 20.986, 22.247], [5.03, 22.906, 23.63], [5.03, 22.915, 19.71], [3.102, 22.911, 20.974], [5.03, 20.987, 20.974], [3.075, 20.943, 18.348], [-5.357, 16.252, 15.014], [-2.733, 13.462, 15.013], [-0.124, 10.61, 15.021], [2.371, 7.634, 15.063], [-6.607, 12.42, 15.065], [-3.987, 9.606, 14.946], [-1.465, 6.75, 15.029], [1.106, 3.791, 15.113], [-7.859, 8.56, 15.0], [-5.338, 5.741, 14.964], [-2.724, 2.9, 15.078], [-0.148, -0.062, 15.053], [-7.014, 14.669, 13.698], [-4.414, 11.884, 13.686], [-1.767, 9.004, 13.678], [0.726, 6.037, 13.729], [-8.281, 10.848, 13.724], [-5.666, 8.009, 13.656], [-3.106, 5.14, 13.699], [-0.54, 2.211, 13.738], [-9.538, 6.973, 13.691], [-3.157, 15.708, 13.665], [-0.512, 12.869, 13.702], [2.052, 9.896, 13.708], [-4.812, 14.116, 12.317], [-2.181, 11.283, 12.355], [0.407, 8.297, 12.345], [-8.672, 13.076, 12.345], [-6.072, 10.287, 12.342], [-3.434, 7.413, 12.334], [-0.931, 4.448, 12.358], [-9.927, 9.247, 12.363], [-7.329, 6.424, 12.314], [-4.777, 3.559, 12.342], [1.668, 12.167, 12.365], [-7.339, 16.933, 12.338], [-5.135, 16.369, 9.746], [-2.568, 13.48, 9.746], [0.0, 10.592, 9.746], [2.568, 7.703, 9.746], [-6.419, 12.517, 9.746], [-3.852, 9.629, 9.746], [-1.284, 6.74, 9.746], [1.284, 3.852, 9.746], [-7.703, 8.666, 9.746], [-5.135, 5.777, 9.746], [-2.568, 2.889, 9.746], [0.0, 0.0, 9.746], [-6.847, 14.764, 8.401], [-4.279, 11.875, 8.401], [-1.712, 8.987, 8.401], [0.856, 6.098, 8.401], [-8.131, 10.912, 8.401], [-5.563, 8.024, 8.401], [-2.996, 5.135, 8.401], [-0.428, 2.247, 8.401], [-9.415, 7.061, 8.401], [-2.996, 15.727, 8.401], [-0.428, 12.838, 8.401], [2.14, 9.95, 8.401], [-4.707, 14.122, 7.038], [-2.14, 11.234, 7.038], [0.428, 8.345, 7.038], [-8.559, 13.159, 7.038], [-5.991, 10.271, 7.038], [-3.424, 7.382, 7.038], [-0.856, 4.493, 7.038], [-9.843, 9.308, 7.038], [-7.275, 6.419, 7.038], [-4.707, 3.53, 7.038], [1.712, 12.196, 7.038], [-7.275, 17.011, 7.038]]}}], "notes_on_the_results": {"notes": ["in the first cell, the contact's top layer has distorted, by up to 0.11 Å, as in a charge density wave that fits this cell or by the sheet's pull, while the slab's bottom was held flat, so the barriers and the step in the vacuum level include any change that this makes in the contact", "in the second cell, the contact's top layer has distorted, by up to 0.09 Å, as in a charge density wave that fits this cell or by the sheet's pull, while the slab's bottom was held flat, so the barriers and the step in the vacuum level include any change that this makes in the contact"]}, "run_times": ["starting structure from the learned potential PET-MAD, 2 runs (90 to 138 atoms): 33 to 41 s each on 16 vCPUs (AMD EPYC).", "r²SCAN+rVV10 relaxation in our DFT code (90 atoms): 1,631 s on 16 vCPUs (AMD EPYC).", "r²SCAN+rVV10 single point in our DFT code, 2 runs (90 to 138 atoms): 261 to 542 s each on 60 vCPUs (AMD EPYC).", "r²SCAN+rVV10 single points on the whole and its two parts in our DFT code (90 atoms): 388 s on 16 vCPUs (AMD EPYC).", "r²SCAN+rVV10 relaxation in our DFT code (138 atoms): 577 s on 60 vCPUs (AMD EPYC).", "r²SCAN+rVV10 single points on the whole and its two parts in our DFT code (138 atoms): 298 s on 60 vCPUs (AMD EPYC).", "HSE06 run on the free sheet of BiOCl for its spin–orbit shifts, without the coupling, started from r²SCAN, in our DFT code (6 atoms): 737 s on 16 vCPUs (Intel Xeon).", "HSE06 run on the free sheet of BiOCl for its spin–orbit shifts, with the coupling, started from r²SCAN, in our DFT code (6 atoms): 1,462 s on 16 vCPUs (Intel Xeon)."]}